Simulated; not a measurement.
{"formula": "CoMnO4", "space_group": "Pmc2_1", "property": "lattice thermal conductivity", "of": {"temperature_K": 600}, "method": {"name": "the phonons' Boltzmann equation with three-phonon, four-phonon and isotope scattering but none by spins, and wave-like tunnelling between branches, on forces from r²SCAN+U+rVV10", "program": "The DFT code, phono3py 4.13 and FourPhonon 1.3, with our own scripts for the force constants", "known_error": "In our test of r²SCAN+rVV10 near 300 K on 14 crystals of layers or chains, and none of molecules, it was typically a factor of 1.4 from the measured value, and mostly too high. None of those was a metal or a magnet, or held hydrogen."}, "notes": ["The conductivity is a mean over directions, for the perfect lattice as it is at 0 K, whether or not that survives to this temperature.", "The force constants were fitted to the forces in 118 randomly displaced supercells, with Born charges found by perturbation theory with PBEsol+U, on the crystal as relaxed in that, with a U of 3.32 eV on Co and 3.9 eV on Mn.", "Across weak bonds the value is the least sure: in three layered crystals, other random supercells moved it by 11 to 24%, and the ratio of the best direction to the worst by up to 37%.", "The forces are those of the ferromagnetic state that was calculated, at 0 K. Heat that the spins carry is left out, and so is their scattering of phonons. That scattering would lower the lattice's part, above all where the spins are disordered. In our test at 300 K, MnF₂, MnO and MnTe, and NiO and Fe₂O₃ with a U, came out at 0.7 to 1.4 times their measured conductivities, but Cr₂O₃ at 3.4 times.", "The strongest bonds set the cubic forces' share, which says little of a loosely held atom.", "The carriers' medians are weighted by the heat that each mode carries, and that of the free path needn't be the product of the other two. These medians follow whichever modes still carry the heat, so more scattering can raise them.", "The carriers' speed along a direction is only its part that way, and the figures that name no direction are of the mean.", "Branches are counted from the lowest at each wavevector.", "The phonons' mesh has 765 wavevectors, and a listed mode's share of the heat is that of all its equivalent wavevectors together. The modes nearest Γ also stand for the longer waves that the mesh misses, so their shares, and those of the lowest frequencies, depend on the mesh.", "Tunnelling between branches is in the conductivity, and is left out of the shares of the heat and of the medians.", "The grains' walls are taken to scatter every phonon. The values by axis within one grain include tunnelling.", "The crystal is taken as perfectly ordered, and any mixing of its elements on one kind of site, as in a solid solution, would usually lower the conductivity, and greatly if their masses differ widely.", "The heat capacity and the diffusivity too are the vibrations' alone.", "Wavevectors q are in the reciprocal axes of the conventional cell.", "The remaining notes are on the crystal's structure and ground state.", "In our tests on oxides, the gap in r²SCAN with a U missed measured ones by 0.5 eV on average, and was about as often too wide as too narrow.", "r²SCAN+U+rVV10 can choose the wrong magnetic order, or give one to a crystal that really has none."], "caution": "The crystal's structure or ground state is in some doubt; see the notes after the results.", "values": {"conductivity_W_per_m_K": 46, "conductivity_by_axis_W_per_m_K": {"a": 72, "b": 64, "c": 2.2}, "isotopically_pure_conductivity_W_per_m_K": 46, "conductivity_in_100_nm_grains_W_per_m_K": 32, "conductivity_by_axis_within_one_100_nm_grain_W_per_m_K": {"a": 50, "b": 45, "c": 1.4}, "frequency_below_which_heat_is_carried_in_100_nm_grains_cm-1": {"50%": 182, "90%": 337}, "percent_of_heat_by_the_lowest_three_branches_in_100_nm_grains": 27, "lattice_thermal_diffusivity_mm2_per_s": 13, "isochoric_heat_capacity_MJ_per_m3_K": 3.67, "heat_carriers": {"median_free_path_nm": 31, "median_speed_km_per_s": 5.1, "median_lifetime_ps": 5.9, "percent_of_heat_capacity_that_carries_half_the_heat": 5.3}, "heat_carriers_along_the_best_direction": {"median_speed_km_per_s": 4.5, "median_lifetime_ps": 5.3, "percent_of_heat_capacity_that_carries_half_the_heat": 3.3}, "heat_carriers_along_the_worst_direction": {"median_speed_km_per_s": 1.8, "median_lifetime_ps": 18, "percent_of_heat_capacity_that_carries_half_the_heat": 0.16}, "frequency_below_which_heat_is_carried_cm-1": {"50%": 158, "90%": 313}, "percent_of_heat_by_frequency_cm-1": {"0 to 100": 29, "100 to 150": 18, "150 to 200": 19, "200 to 250": 13, "250 to 300": 9, "300 to 350": 6, "350 to 400": 3, "over 400": 3}, "percent_of_heat_by_branch": {"1": 9, "2": 10, "3": 10, "4": 12, "5": 16, "6": 11, "7 to 36": 32}, "modes_that_carry_the_most_heat": [{"branch": 4, "at": "q = (1/17, 0, 1/5)", "equivalent_wavevectors": 4, "frequency_cm-1": 62, "speed_km_per_s": 8.2, "lifetime_ps": 31, "percent_of_heat": 1.5}, {"branch": 5, "at": "q = (1/17, 1/9, 1/5)", "equivalent_wavevectors": 8, "frequency_cm-1": 86, "speed_km_per_s": 8.0, "lifetime_ps": 18, "percent_of_heat": 1.5}, {"branch": 4, "at": "q = (0, 1/9, 1/5)", "equivalent_wavevectors": 4, "frequency_cm-1": 65, "speed_km_per_s": 8.1, "lifetime_ps": 26, "percent_of_heat": 1.2}, {"branch": 5, "at": "q = (1/17, 1/9, 2/5)", "equivalent_wavevectors": 8, "frequency_cm-1": 89, "speed_km_per_s": 7.7, "lifetime_ps": 15, "percent_of_heat": 1.0}, {"branch": 4, "at": "q = (0, 1/9, 0)", "equivalent_wavevectors": 2, "frequency_cm-1": 64, "speed_km_per_s": 8.3, "lifetime_ps": 30, "percent_of_heat": 0.9}, {"branch": 4, "at": "q = (1/17, 0, 0)", "equivalent_wavevectors": 2, "frequency_cm-1": 60, "speed_km_per_s": 8.3, "lifetime_ps": 34, "percent_of_heat": 0.9}, {"branch": 5, "at": "q = (1/17, 1/9, 0)", "equivalent_wavevectors": 4, "frequency_cm-1": 85, "speed_km_per_s": 8.2, "lifetime_ps": 19, "percent_of_heat": 0.9}, {"branch": 2, "at": "q = (1/17, 1/9, 1/5)", "equivalent_wavevectors": 8, "frequency_cm-1": 56, "speed_km_per_s": 5.2, "lifetime_ps": 22, "percent_of_heat": 0.8}], "heat_capacity_weighted_anharmonic_linewidth_percent_of_frequency": 0.79, "cubic_forces_at_classical_thermal_displacements_percent_of_harmonic": 18, "four_phonon_percent_of_heat_carrying_phonons_scattering": 8, "tunnelling_percent_of_conductivity": 1}, "structure": {"cell": {"a": 2.845, "b": 4.896, "c": 8.76}, "sites": [["Co", "2a", 0, 0.1686, 0], ["Mn", "2b", 0.5, 0.3313, 0.5002], ["O", "2a", 0, 0.162, 0.3923], ["O", "2a", 0, 0.4992, 0.1081], ["O", "2b", 0.5, 0.0054, 0.107], ["O", "2b", 0.5, 0.3321, 0.8929]], "relaxed_in": "r²SCAN+U+rVV10 (U = 2.3 eV on Co and 1.7 eV on Mn)", "starting_structure": "a calculated one from the Materials Project"}, "ground_state": {"method": "r²SCAN+U+rVV10", "program": "dft", "energy_above_hull_meV_per_atom": 145, "magnetic_order": "ferromagnetic"}, "notes_on_the_results": {"notes": ["The conductivity would be 14% higher without four-phonon scattering, and 14% lower in the relaxation-time approximation.", "Our own correction for the longest sound waves, which phono3py's mesh samples poorly, gives 5% of the conductivity.", "By the fitted force constants, the lowest optical mode at Γ is 38 cm⁻¹, moving the atoms mostly along b, with 35% of its kinetic energy on O, 34% on Co and 31% on Mn; and the lowest mode of the waves that double the cell, at q = (0, 0, 1/2), is 27 cm⁻¹, moving the atoms mostly along b, with 36% of its kinetic energy on O, 33% on Co and 31% on Mn. Under 40 cm⁻¹ the fit can be off by tens of cm⁻¹, and can hide a weak instability. A mode can be low because its atoms are heavy, so these shares needn't show which atom is held most loosely.", "A separate calculation of its harmonic spectrum, by frozen waves, found no imaginary mode at its own wavevectors.", "The remaining notes are on the crystal's structure and ground state.", "The crystal's relaxation moved far from the starting structure.", "The crystal's relaxation began in space group P2_1 with 12 atoms in the primitive cell, and ended within 0.03 Å of the higher symmetry of space group Pmc2_1.", "Another structure of this formula, one from the Materials Project in space group Cmmm, lies 53 meV per atom below the crystal."]}, "run_times": {"this_property": ["Drawing of randomly displaced supercells: 3 s on 4 vCPUs (AMD EPYC).", "r²SCAN+U+rVV10 single point, 122 runs (spin-polarised): from 16 s (36 atoms, 16 k-points) to 2.9 min (60 atoms, 12 k-points) on 16 vCPUs, summing to 95 min.", "PBEsol+U single point, 4 runs (12 atoms, spin-polarised): from 7 s (48 k-points, light settings) to 17 s (72 k-points) on 4 vCPUs (AMD EPYC), summing to 44 s.", "PBEsol+U search for the lowest filling of the orbitals, 2 runs (12 atoms, 30 k-points, spin-polarised, light settings): 11 to 72 s each on 4 vCPUs (AMD EPYC).", "PBEsol+U relaxation, 2 runs (12 atoms, spin-polarised): 14 s (64 k-points, 2 steps) and 39 s (72 k-points, 9 steps) on 4 vCPUs (AMD EPYC).", "PBEsol+U relaxation (12 atoms, 288 k-points, spin-polarised, 2 steps): 18 s on 16 vCPUs (AMD EPYC).", "PBEsol+U single point with band energies (12 atoms, 288 k-points, bands at 99 k-points, spin-polarised): 19 s on 16 vCPUs (AMD EPYC).", "PBEsol+U single point with band energies, 2 runs (12 atoms, 288 k-points, spin-polarised): 25 s (bands at 15 k-points) and 29 s (bands at 30 k-points) on 4 vCPUs (AMD EPYC).", "PBEsol+U DFPT permittivity and Born charges with their ground state (12 atoms, 160 k-points, 640-point k-mesh for the field's response in a reduced basis, 1,440-point k-mesh for the sum of the electric susceptibility, spin-polarised): 5.0 min on 16 vCPUs (Intel Xeon).", "phono3py and FourPhonon, phonon Boltzmann transport with three-phonon scattering and randomly sampled four-phonon processes, after a fit of force constants to given forces (12 atoms, 765 three-phonon q-points): 4.2 min on 16 vCPUs (AMD EPYC).", "Together these used 28 vCPU-hours."]}}